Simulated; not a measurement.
{"formula": "Fe7O4(PO4)4", "space_group": "P-1", "property": "relaxed structure and formation energy", "method": {"name": "r²SCAN+U (U = 2.5 eV on Fe)", "program": "dft", "known_error": "On oxides and halides with a U in our tests, it missed measured formation enthalpies by 0.03 eV per atom and volumes by 1% on average. Its competing phases and elements may have used any of our builds. Put on one zero, their energies agreed within 0.13 meV per atom in nine of ten, but about one magnetic run in fifty ended in another state."}, "notes": ["The hull is built from a list of measured and predicted phases of these elements, in the same method. Most of those were relaxed by a learned potential and then loosely by DFT, which in a few left the potential's cell as it was.", "The energies of the metals with a U, and of O₂, F₂ and Cl₂, each have a shift that is fitted to measured formation enthalpies.", "A label such as Fe1 counts that element's sites, in the structure's order.", "The formation energy is relative to Fe's fitted energy, black P (measured enthalpies usually start from red P or else from white P, which lies higher) and O₂'s fitted energy.", "In our tests on oxides, the gap in r²SCAN with a U missed measured ones by 0.5 eV on average, and was about as often too wide as too narrow.", "r²SCAN+U can choose the wrong magnetic order, or give one to a crystal that really has none."], "caution": "Some of these results are doubtful; see the notes after them.", "structure": {"cell": {"a": 7.241, "b": 7.344, "c": 7.512, "alpha": 90.36, "beta": 91.29, "gamma": 117.91}, "sites": [["Fe", "1a", 0, 0, 0], ["Fe", "1c", 0, 0.5, 0], ["Fe", "1f", 0.5, 0, 0.5], ["Fe", "2i", 0.2407, 0.753, 0.7588], ["Fe", "2i", 0.2815, 0.2687, 0.2757], ["P", "2i", 0.0051, 0.2486, 0.627], ["P", "2i", 0.4883, 0.2522, 0.8752], ["O", "2i", -0.0056, 0.7552, 0.8663], ["O", "2i", 0.0695, 0.4416, 0.7472], ["O", "2i", 0.0606, 0.9361, 0.2489], ["O", "2i", 0.1822, 0.2797, 0.5086], ["O", "2i", 0.1893, 0.79, 0.4895], ["O", "2i", 0.3073, 0.1909, 0.0046], ["O", "2i", 0.3183, 0.7246, 0.015], ["O", "2i", 0.4132, 0.0732, 0.7385], ["O", "2i", 0.4592, 0.5513, 0.221], ["O", "2i", 0.4956, 0.2089, 0.3473]], "relaxed_in": "r²SCAN+U (U = 2.5 eV on Fe)", "before_relaxation": {"source": "a calculated one from the Materials Project", "space_group": "P-1", "cell": {"a": 7.35, "b": 7.418, "c": 7.599, "alpha": 90.6, "beta": 91.1, "gamma": 117.94}, "sites": [["Fe", "1a", 0, 0, 0], ["Fe", "1c", 0, 0.5, 0], ["Fe", "1f", 0.5, 0, 0.5], ["Fe", "2i", 0.2448, 0.7524, 0.7561], ["Fe", "2i", 0.2775, 0.2691, 0.2762], ["P", "2i", 0.0004, 0.2437, 0.627], ["P", "2i", 0.4903, 0.2574, 0.8789], ["O", "2i", 0.0005, 0.7594, 0.8649], ["O", "2i", 0.0567, 0.4405, 0.7396], ["O", "2i", 0.0648, 0.9381, 0.2459], ["O", "2i", 0.18, 0.2771, 0.5105], ["O", "2i", 0.1918, 0.8039, 0.4939], ["O", "2i", 0.3064, 0.1993, 0.0005], ["O", "2i", 0.3193, 0.7054, 0.0021], ["O", "2i", 0.4318, 0.0722, 0.7498], ["O", "2i", 0.4574, 0.5536, 0.2276], ["O", "2i", 0.4997, 0.2163, 0.3535]]}}, "values": {"formation_energy_eV_per_atom": -2.076, "energy_above_hull_meV_per_atom": 16, "band_gap_eV": 1.16, "density_g_per_cm3": 3.93, "volume_Å3_per_atom": 11.38, "magnetic_order": "ferrimagnetic", "kind_of_order_is_decided_in_this_method": true, "net_moment_μB_per_formula_unit": 4.0, "dimensions_of_bonding": 3, "is_polar": false, "nearest_neighbours_Å": {"P–O": 1.5, "Fe–O": 1.87}, "neighbours": {"Fe1, Fe3 and Fe4": "6 O at 1.93 to 2.09 Å [FeO₆ octahedron, angles 77 to 101°]", "Fe2": "6 O (2 at 2.07, 2 at 2.11 and 2 at 2.15 Å) [FeO₆ octahedron, angles 78 to 102°]", "Fe5": "6 O at 1.87 to 2.21 Å [FeO₆ octahedron, uneven bonds, angles 74 to 104°]", "P1 and P2": "4 O at 1.50 to 1.55 Å", "O1": "4 Fe at 1.98 to 2.18 Å", "O2, O3, O5, O6, O7 and O8": "1 P at 1.54 to 1.55 Å and 2 Fe at 2.00 to 2.21 Å", "O4 and O9": "1 P at 1.50 to 1.51 Å and 1 Fe at 1.91 to 1.92 Å (P–O–Fe 150 to 154°)", "O10": "3 Fe (1 at 1.87, 1 at 1.93 and 1 at 1.98 Å)"}, "shortest_distances_of_other_pairs_Å": {"Fe–Fe": 2.63}, "lowest_mixture_of_other_formulas": [{"formula": "Fe7(PO4)6", "space_group": "P-1", "share_of_atoms": 0.398, "formation_energy_eV_per_atom": -2.199, "structure_is_from": "the Materials Project"}, {"formula": "FePO4", "space_group": "P-1", "share_of_atoms": 0.387, "formation_energy_eV_per_atom": -2.197, "structure_is_from": "the Materials Project"}, {"formula": "Fe2O3", "space_group": "R-3c", "share_of_atoms": 0.215, "formation_energy_eV_per_atom": -1.703, "structure_is_from": "the Materials Project"}], "energy_above_that_mixture_meV_per_atom": 16}, "notes_on_the_results": {"notes": ["DFT reaches this structure both by itself and after a learned potential has taken the relaxation's first steps. No distortion of lower symmetry was looked for, except any that an order of spins or orbitals brings, so the crystal may be unstable against one.", "Through its 6 O, each Fe shares faces with 1 to 2 Fe, and corners with 2 to 4 Fe (Fe–O–Fe 123 to 135°) and 4 P. Through its 4 O, each P shares corners with 7 Fe.", "The FePO₄ in the mixture lies 17 meV per atom below a measured form, which is in space group P3_121 (COD 1518115).", "No other structure of this formula was found to lie lower.", "Occupations of the d shells' natural orbitals, out of 1 for each spin, with U = 2.5 eV on Fe: Fe1, majority 1.00 × 3, 0.99 × 2 and minority 0.28, 0.21, 0.09 × 2, 0.08; Fe2, majority 1.00 × 3, 0.99 × 2 and minority 0.78, 0.15, 0.12, 0.04 × 2; Fe3, majority 1.00 × 2, 0.99 × 2, 0.98 and minority 0.29, 0.19, 0.13, 0.10, 0.06; Fe4, majority 1.00 × 3, 0.99 × 2 and minority 0.27, 0.20, 0.18, 0.10, 0.07. Other sites are left out.", "Whether the band gap is direct is left open, since the calculated cell is nearly 2 copies of a smaller one, whose bands it folds together."]}, "run_times": {"relaxation_and_ground_state": ["The learned potential PET-OMat, first guess at the structure, which DFT may not use (31 atoms): 17 s on 4 vCPUs (AMD EPYC).", "r²SCAN+U single point (31 atoms, 36 k-points, spin-polarised): 16 s on 16 vCPUs (AMD EPYC).", "r²SCAN+U single point, 5 runs (31 atoms, spin-polarised): from 64 s (36 k-points) to 7.8 min (120 k-points) on 4 vCPUs, summing to 17 min.", "r²SCAN+U search for the lowest filling of the orbitals (31 atoms, 8 k-points, spin-polarised, light settings): 2.5 min on 4 vCPUs (Intel Xeon 6975P-C).", "r²SCAN+U relaxation, 2 runs (31 atoms, spin-polarised, 6 steps): 5 s (3×3×3 k-mesh) and 5 s (36 k-points) on one H100 GPU.", "r²SCAN+U relaxation, 2 runs (31 atoms, 36 k-points, spin-polarised): 38 s (7 steps) and 74 s (8 steps) on 16 vCPUs (AMD EPYC).", "r²SCAN+U single point, 59 runs (light settings): from 11 s (31 atoms, 36 k-points) to 36 s (31 atoms, 36 k-points, spin-polarised) on 16 vCPUs (AMD EPYC), summing to 21 min.", "r²SCAN+U single point with band energies (31 atoms, 120 k-points, bands at 126 k-points, spin-polarised): 5 s on one H100 GPU.", "r²SCAN+U single point with band energies (31 atoms, 120 k-points, bands at 99 k-points, spin-polarised): 78 s on 16 vCPUs (AMD EPYC).", "Together these used 7.9 vCPU-hours and 14 s of an H100."]}}